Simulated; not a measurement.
{"formula": "C18H14N2O5", "space_group": "Cmc2_1", "property": "relaxed structure and formation energy", "method": {"name": "r²SCAN+rVV10", "program": "dft", "known_error": "On molecular and organic crystals with hydrogen in our tests, none with a Hubbard U, it put 14 formation energies 0.1 eV per atom below their measured enthalpies, and made volumes 5% too small, on average. Its competing phases and elements may have used any of our builds. Put on one zero, their energies agreed within 0.13 meV per atom in nine of ten, but about one magnetic run in fifty ended in another state."}, "notes": ["The hull is built from a list of measured and predicted phases of these elements, in the same method. Most of those were relaxed by a learned potential and then loosely by DFT, which in a few left the potential's cell as it was.", "The formation energy leaves out zero-point energy, which matters with so much hydrogen.", "The cohesive energy is relative to free atoms, and not to free molecules.", "An organic compound can lie far above the hull and still keep, since its bonds change only over high barriers.", "The groups are judged by their atoms' distances, and leave out bonds to metals.", "A label such as C1 counts that element's sites, in the structure's order.", "The formation energy is relative to graphite, H₂ molecules, O₂ molecules and N₂ molecules.", "Our list of phases has no other structure of this formula, so none was compared.", "In a crystal of molecules, the gap in r²SCAN+rVV10 was typically 35 to 45% narrower than by G₀W₀ in our tests."], "values": {"formation_energy_eV_per_atom": -0.223, "energy_above_hull_meV_per_atom": 249, "cohesive_energy_eV_per_atom": 5.23, "band_gap_eV": 2.79, "gap_is_direct": true, "least_direct_gap_eV": 2.79, "density_g_per_cm3": 1.56, "volume_Å3_per_atom": 9.24, "magnetic_order": "none", "covalent_groups_of_non_metals_per_formula_unit": {"C18H14N2O5": 1}, "dimensions_of_bonding": 0, "is_polar": true, "nearest_neighbours_Å": {"C–H": 1.08, "C–O": 1.21, "C–N": 1.3, "C–C": 1.38}, "neighbours": {"C1": "1 N at 1.30 Å, 1 O at 1.36 Å and 1 C at 1.44 Å", "C2 and C7": "3 C at 1.40 to 1.48 Å", "C3, C4, C5 and C6": "1 H at 1.08 Å and 2 C at 1.38 to 1.40 Å (C–C–C 120°)", "C8": "2 O at 1.21 and 1.34 Å (123° apart) and 1 C at 1.48 Å", "C9": "3 H at 1.09 Å and 1 O at 1.45 Å", "H1, H2, H3, H4, H5, H6 and H7": "1 C at 1.08 to 1.09 Å", "O1 and O2": "2 C at 1.34 to 1.45 Å (103 to 115° apart)", "O3": "1 C at 1.21 Å", "N": "1 C at 1.30 Å and 1 N at 1.38 Å (C–N–N 107°)"}, "lowest_mixture_of_other_formulas": [{"formula": "C", "share_of_atoms": 0.449}, {"formula": "(NH4)2CO3·H2O", "space_group": "Pnma", "share_of_atoms": 0.218, "formation_energy_eV_per_atom": -0.855, "structure_is_from": "OQMD"}, {"formula": "NH3·H2O", "space_group": "Pbca", "share_of_atoms": 0.179, "formation_energy_eV_per_atom": -0.675}, {"formula": "H2O", "space_group": "R-3", "share_of_atoms": 0.154, "formation_energy_eV_per_atom": -1.067, "structure_is_from": "the Materials Project"}], "energy_above_that_mixture_meV_per_atom": 249}, "structure": {"cell": {"a": 36.35, "b": 6.713, "c": 5.905}, "sites": [["C", "8b", 0.0292, 0.2225, 0], ["C", "8b", 0.0661, 0.2378, 0.0889], ["C", "8b", 0.0726, 0.3094, 0.3076], ["C", "8b", 0.0956, 0.1784, 0.9524], ["C", "8b", 0.1083, 0.3217, 0.3882], ["C", "8b", 0.1311, 0.1899, 0.0344], ["C", "8b", 0.1377, 0.2604, 0.2532], ["C", "8b", 0.1762, 0.2577, 0.3372], ["C", "8b", 0.2155, 0.3003, 0.6481], ["H", "8b", 0.0497, 0.3504, 0.4155], ["H", "8b", 0.0902, 0.1214, 0.7843], ["H", "8b", 0.1135, 0.3771, 0.5571], ["H", "8b", 0.1542, 0.144, 0.931], ["H", "8b", 0.2129, 0.347, 0.8234], ["H", "8b", 0.2248, 0.1463, 0.6398], ["H", "8b", 0.2345, 0.3954, 0.5555], ["O", "4a", 0, 0.2562, 0.1379], ["O", "8b", 0.179, 0.3154, 0.5533], ["O", "8b", 0.2022, 0.204, 0.224], ["N", "8b", 0.019, 0.1778, 0.7947]], "relaxed_in": "r²SCAN+rVV10", "before_relaxation": {"source": "a measured one from the Crystallography Open Database", "space_group": "Cmc2_1", "cell": {"a": 36.708, "b": 6.974, "c": 6.03}, "sites": [["C", "8b", 0.0293, 0.2248, 0], ["C", "8b", 0.066, 0.2393, 0.089], ["C", "8b", 0.0724, 0.3056, 0.3003], ["C", "8b", 0.0946, 0.1797, 0.9525], ["C", "8b", 0.1081, 0.3159, 0.3779], ["C", "8b", 0.1298, 0.1913, 0.0333], ["C", "8b", 0.1363, 0.2584, 0.2445], ["C", "8b", 0.1756, 0.2568, 0.3215], ["C", "8b", 0.2146, 0.2924, 0.6248], ["H", "8b", 0.0531, 0.3431, 0.3904], ["H", "8b", 0.0901, 0.1333, 0.8105], ["H", "8b", 0.1127, 0.3616, 0.5199], ["H", "8b", 0.1493, 0.1535, 0.9444], ["H", "8b", 0.2141, 0.3305, 0.7778], ["H", "8b", 0.2232, 0.1629, 0.6136], ["H", "8b", 0.2305, 0.376, 0.5436], ["O", "4a", 0, 0.2528, 0.1348], ["O", "8b", 0.1783, 0.3043, 0.5336], ["O", "8b", 0.2001, 0.2069, 0.2128], ["N", "8b", 0.0189, 0.1836, 0.8012]]}}, "measured": ["Measured at an unlisted temperature: a = 36.708 Å, b = 6.974 Å and c = 6.030 Å (Reck et al., Acta Crystallographica C, 2003; COD 2013661). The relaxed volume is 6.7% smaller. In the measured cell, the relaxed fractional coordinates put every atom but H within 0.12 Å of its measured place, and every H within 0.27 Å. A measured place of H is often rough, above all where it was found with X-rays, which hardly see H and put it too near the atom that it is bonded to. One C atom's 2 nearest O in the measured crystal lie at a mean of 1.25 Å, and in the relaxed one the same atoms lie at a mean of 1.27 Å. Either the calculation or the measurement may be at fault, since published coordinates are often much less sure than the cell."], "notes_on_the_results": {"notes": ["DFT reaches this structure both by itself and after a learned potential has taken the relaxation's first steps. No distortion of lower symmetry was looked for, except any that an order of spins or orbitals brings, so the crystal may be unstable against one.", "Its volume ends 7% smaller than in the measured structure from which it began. The calculation leaves out thermal and zero-point expansion.", "The strongest bonds, judged by their lengths, form separate C₁₈H₁₄O₅N₂ groups, and the shortest contact between those is H–H at 2.30 Å. Between atoms other than H it is C–O at 3.02 Å.", "No moments survive from a start with parallel spins.", "The band gap is direct, at the zone-boundary point k = (1, 0, 0). Here k is in the reciprocal axes of the conventional cell."]}, "run_times": {"relaxation_and_ground_state": ["The learned potential PET-MAD, first guess at the structure, which DFT may not use (78 atoms): 36 s on 4 vCPUs (AMD EPYC).", "r²SCAN+rVV10 single point, 2 runs (78 atoms, 24 k-points, spin-polarised): 41 to 53 s each on 16 vCPUs (Intel Xeon).", "r²SCAN+rVV10 relaxation, 4 runs (78 atoms): from 19 s (56 k-points, 2 steps) to 95 s (24 k-points, 12 steps) on 16 vCPUs, summing to 3.5 min.", "r²SCAN+rVV10 single point with band energies, 2 runs (78 atoms, 24 k-points): 29 s (bands at 12 k-points) and 58 s (bands at 31 k-points) on 16 vCPUs (Intel Xeon).", "Together these used 1.8 vCPU-hours."]}}